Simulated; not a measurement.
{"formula": "C11H14CuN4O7", "space_group": "P-1", "property": "refractive index and optical absorption", "method": {"name": "r²SCAN+rVV10 by independent particles, moved to HSE06's gap, without excitons, local fields, phonons or spin–orbit coupling", "program": "dft", "known_error": "We have no test on magnets, and in our tests on 54 other crystals with direct gaps over 1.2 eV, it missed the refractive index measured below the gap by 3% on average."}, "notes": ["The onsets share the error of HSE06's gap. In our tests on nine magnetic oxides of copper, HSE06's gap was always wider than the measured one, by 1.4 eV on average.", "Coordinates of k are in the reciprocal axes of the conventional cell.", "The remaining notes are on the crystal's structure and ground state.", "r²SCAN binds monovalent Cu in oxides too weakly against divalent Cu and the metal, by about 0.1 eV for each Cu atom in our test against measurement. So it makes Cu₂O unstable against CuO and Cu, though the real one is stable.", "Without a U, the gap in r²SCAN+rVV10 of a compound with moments on an open d shell can be several times too narrow.", "r²SCAN+rVV10 can choose the wrong magnetic order, or give one to a crystal that really has none."], "caution": "Some of these results are doubtful; see the notes after them.", "values": {"refractive_index_at_long_wavelengths": 1.73, "electronic_permittivity": 3.0, "refractive_index_at_589_nm": 1.77, "refractive_index_at_589_nm_by_polarisation": {"at 55° from b": 1.5, "at 31° from a": 1.86, "at 28° from c": 1.91}, "birefringence_at_long_wavelengths": 0.373, "birefringence_at_589_nm": 0.406, "abbe_number": 29, "onset_of_direct_absorption_at_1_per_μm_eV": 3.9, "onset_above_band_gap_eV": 0.22, "onset_of_direct_absorption_at_10_per_μm_eV": 4.78, "direct_absorption_at_589_nm_per_μm": 0, "efficiency_of_an_ideal_solar_cell_0.5_μm_thick_by_direct_absorption_percent": 0.1}, "structure": {"cell": {"a": 7.403, "b": 9.576, "c": 11.001, "alpha": 108.44, "beta": 96.93, "gamma": 113.45}, "sites": [["Cu", "2i", 0.0293, 0.2565, 0.0406], ["C", "2i", 0.0578, 0.2817, 0.3034], ["C", "2i", 0.093, 0.6577, 0.7281], ["C", "2i", 0.1492, 0.1769, 0.8059], ["C", "2i", 0.2081, 0.6099, 0.6494], ["C", "2i", 0.2286, 0.6203, 0.0392], ["C", "2i", 0.2371, 0.6086, 0.9007], ["C", "2i", 0.2423, 0.1222, 0.7137], ["C", "2i", 0.2832, 0.0877, 0.9485], ["C", "2i", 0.3415, 0.5599, 0.7011], ["C", "2i", 0.3561, 0.5574, 0.8278], ["C", "2i", 0.3663, 0.057, 0.7503], ["O", "2i", 0.0989, 0.2718, 0.4117], ["O", "2i", 0.1279, 0.8155, 0.4176], ["O", "2i", 0.1246, 0.6915, 0.089], ["O", "2i", 0.1347, 0.2387, 0.2079], ["O", "2i", 0.3155, 0.5609, 0.0958], ["O", "2i", 0.3317, 0.6336, 0.3668], ["O", "2i", 0.3523, 0.1207, 0.4193], ["N", "2i", 0.1127, 0.6572, 0.8496], ["N", "2i", 0.1699, 0.1635, 0.9242], ["N", "2i", 0.2877, 0.0505, 0.0565], ["N", "2i", 0.3867, 0.0397, 0.8658], ["H", "2i", 0.0532, 0.2319, 0.785], ["H", "2i", 0.056, 0.7845, 0.4807], ["H", "2i", 0.194, 0.7434, 0.3931], ["H", "2i", 0.196, 0.6124, 0.5512], ["H", "2i", 0.2209, 0.133, 0.6188], ["H", "2i", 0.244, 0.1098, 0.1326], ["H", "2i", 0.258, 0.1661, 0.4061], ["H", "2i", 0.2686, 0.0115, 0.4201], ["H", "2i", 0.345, 0.6206, 0.2771], ["H", "2i", 0.4004, 0.0196, 0.082], ["H", "2i", 0.435, 0.5229, 0.6427], ["H", "2i", 0.4587, 0.5191, 0.8704], ["H", "2i", 0.4519, 0.0159, 0.6863], ["H", "2i", 0.4601, 0.7253, 0.4334]], "relaxed_in": "r²SCAN+rVV10", "starting_structure": "a measured one from the Crystallography Open Database"}, "ground_state": {"method": "r²SCAN+rVV10", "program": "dft", "energy_above_hull_meV_per_atom": 161, "magnetic_order": "antiferromagnetic", "kind_of_order_is_decided_in_this_method": false}, "notes_on_the_results": {"notes": ["Every transition is moved up by 1.92 eV, which makes the least direct gap 3.71 eV, as in HSE06. The band gap in HSE06 is 3.68 eV, and without phonons nothing is absorbed between the two.", "The transition across r²SCAN+rVV10's least direct gap, at the zone-boundary point k = (0, 0, 0.5), is forbidden or nearly so: its Kane energy 2|p|²/m is under 0.01 eV. The first transition at that point whose mean Kane energy is 1 eV or more lies 2.68 eV higher.", "Some polarisation reaches 1 per μm at 3.71 eV, but from 4.17 to 4.58 eV none does, and only at 4.74 eV do they all. The first polarisation lies at 33° from b and the last at 40° from c, 79° apart. In between, the strongest absorption falls back to 0.00 per μm, at 4.30 eV.", "Up to 11 eV, the mean ε₂, smoothed by 0.1 eV, has peaks of 1.7 at 5.0 eV, 5.8 at 6.6 eV and 1.6 at 9.6 eV.", "The shift exceeds the gap that it corrects, so the strength of the absorption near the edge is uncertain. Where that absorption is strong, the index is uncertain too, even at long wavelengths. In a magnet one shift for all transitions is crude, and those within an ion's own shell, which colour many such crystals, are missing. Local fields, which are strong in a molecule or a molecular ion, would lower the index most along its bonds, and can halve the birefringence, though they hardly changed a carbonate's.", "A weaker band lies below the main absorption, and the onset at 1 per μm may be either's.", "The remaining notes are on the crystal's structure and ground state.", "Its volume ends 8% smaller than in the measured structure from which it began. The calculation leaves out thermal and zero-point expansion.", "The magnetic order is undecided, since the lowest states are too close to rank with confidence."]}, "run_times": {"this_property": ["HSE06 single point with band energies (74 atoms, 18 k-points, bands at 6 k-points, spin-polarised): 3.6 min on 32 vCPUs (Intel Xeon).", "r²SCAN+rVV10 single point with independent-particle optics (74 atoms, 60 k-points, 305 bands, k·p interpolation between the k-points, spin-polarised): 8.3 min on 16 vCPUs (Intel Xeon).", "r²SCAN+rVV10 single point with independent-particle optics (74 atoms, 60 k-points, 1 k-point for the optics, 93 empty bands, spin-polarised): 8.5 min on 16 vCPUs (Intel Xeon).", "Together these used 6.4 vCPU-hours."]}}